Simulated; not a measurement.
{"formula": "Ba3CrS5", "space_group": "P6_3/mcm", "property": "surface energy and work function", "of": {"face": "(1 1 -2 0)", "termination": "S, with 2 Ba at 0.18 Å beneath it as cut"}, "method": {"name": "r²SCAN on a slab", "program": "dft", "known_error": "In our r²SCAN tests on four faces of Fe and Ni, work functions were 0.25 to 1.0 eV too low, and Fe's mean surface energy matched measurement; other magnets' are untested."}, "notes": ["The slab was started in the crystal's magnetic order, and no other was tried at the face.", "The surface stress is rough: in our test on one face of a metal, it went from 0.8 to 1.9 N/m with the mesh and the thickness.", "The moments are sizes, for each element's outermost atoms, however deep those lie. Each is within a sphere whose radius is about 0.4 of its atom's shortest bond, so a change in that bond at the face changes the value by that alone.", "The slab is bare and stoichiometric. A learned potential (PET-OMat) chose its cut and starting positions, from which r²SCAN relaxed it. A reconstruction may have been missed, and no other thickness was tried.", "The remaining notes are on the crystal's structure and ground state.", "Without a U, r²SCAN can turn an insulating sulfide or selenide with moments into a metal, as r²SCAN did GaV₄S₈ in our tests, though most such metals had no gap in HSE06 either.", "r²SCAN can give a metal moments that are too large, or that the real one lacks, and can choose the wrong order."], "values": {"surface_energy_J_per_m2": 0.58, "work_function_eV": 2.48, "tensile_surface_stress_averaged_over_directions_N_per_m": 0.7, "outer_atoms_move_out_from_slab_middle_A": {"S": -0.09}, "moment_within_spheres_of_topmost_atoms_μB": {"Cr": 2.68}, "their_moment_within_spheres_in_the_crystal_μB": {"Cr": 2.72}}, "structure": {"cell": {"a": 9.222, "c": 6.099}, "sites": [["Ba", "6g", 0.3813, 0, 0.25], ["Cr", "2b", 0, 0, 0], ["S", "4d", "1/3", "2/3", 0], ["S", "6g", 0.7899, 0, 0.25]], "relaxed_in": "r²SCAN", "starting_structure": "a measured one from the Crystallography Open Database", "slab": {"atoms": 54, "thickness_A": 13.8, "surface_cell": {"a": 6.1, "b": 15.97, "gamma": 90.0}}}, "ground_state": {"method": "r²SCAN", "program": "dft", "energy_above_hull_meV_per_atom": 73, "magnetic_order": "ferrimagnetic"}, "notes_on_the_results": {"notes": ["The cut breaks 16.4 Ba–S (3.05 to 3.43 Å) bonds per nm², besides 6.2 Ba–S (3.77 Å) contacts, for the two new faces together.", "The remaining notes are on the crystal's structure and ground state.", "The crystal's relaxation began in space group P6_3cm with 18 atoms in the primitive cell, and ended within 0.03 Å of the higher symmetry of space group P6_3/mcm."]}, "run_times": {"this_property": ["The learned potential PET-OMat, first guess at the structure, which DFT may not use (18 atoms): 9 s on 4 vCPUs (AMD EPYC).", "The learned potential PET-OMat, screening and relaxations of candidate slabs, 4 runs (at most 96 atoms): from 82 s (1 face) to 6.2 min (12 faces) on 16 vCPUs (AMD EPYC), summing to 11 min.", "r²SCAN relaxation in a fixed cell, 4 runs (spin-polarised, cell with vacuum): from 80 s (36 atoms, 24 k-points, 4 steps) to 7.0 min (54 atoms, 18 k-points, 10 steps) on 16 vCPUs (AMD EPYC), summing to 18 min.", "r²SCAN single point, 7 runs (spin-polarised): from 2.4 min (36 atoms, 54 k-points, cell with vacuum) to 6.7 min (90 atoms, 20 k-points, cell with vacuum) on 16 vCPUs (AMD EPYC), summing to 27 min.", "r²SCAN single point with band energies (90 atoms, 20 k-points, bands at 12 k-points, spin-polarised, cell with vacuum): 9.8 min on 16 vCPUs (AMD EPYC).", "Together these used 18 vCPU-hours.", "These runs were for 4 cuts of its faces together."]}}